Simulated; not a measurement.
{"formula": "Nb2Mn4Zn3C3", "space_group": "C2/c", "property": "magnetic ground state among collinear orders", "method": {"name": "r²SCAN", "program": "dft", "known_error": "On metals of V to Ni other than oxides and halides in our tests, it told rightly whether a magnet has a net moment or is an antiferromagnet in 82 of 96, made strong magnets' net moments 14% too large on average, and gave moments to 13 of 22 that have no magnetic order. Its competing phases and elements may have used any of our builds. Put on one zero, their energies agreed within 0.13 meV per atom in nine of ten, but about one magnetic run in fifty ended in another state."}, "notes": ["The moments are spins alone, and a site's is that within a sphere whose radius is about 0.4 of its atom's shortest bond.", "A label such as Mn1 counts that element's sites, in the structure's order.", "Plain r²SCAN's moments in the antiferromagnetic metals that we tested were about right where the measured ones are large, but 1 to 2 μB too high where those are about 2 μB or less. Plain r²SCAN also gives moments, small or large, to many metals that have no magnetic order."], "caution": "Some of these results are doubtful; see the notes after them.", "values": {"magnetic_order": "antiferromagnetic", "kind_of_order_is_decided_in_this_method": true, "net_moment_μB_per_formula_unit": 0.0, "site_moments_μB": {"Nb": [0.1, -0.1], "Mn1": [2.56, -2.56], "Mn2": [2.56, -2.56], "C1": [0.15, -0.15], "C2": [0.14, -0.14]}, "list_of_orders": [{"order": "the ground state's order (spins opposed in none of the Mn1–Mn2 pairs at 2.66 Å, none of the Mn2–Mn2 pairs at 2.67 Å and all of the Mn1–Mn2 pairs at 4.32 Å)", "energy_meV_per_magnetic_atom": -20}, {"order": "spins opposed in all of the Mn1–Mn2 pairs at 2.66 Å, none of the Mn2–Mn2 pairs at 2.67 Å and none of the Mn1–Mn2 pairs at 4.32 Å", "energy_meV_per_magnetic_atom": -1.7}, {"order": "parallel spins", "energy_meV_per_magnetic_atom": 0}]}, "structure": {"cell": {"a": 8.871, "b": 5.103, "c": 13.094, "beta": 102.99}, "sites": [["Nb", "8f", 0.0462, 0.0817, 0.8924], ["Mn", "8f", 0.1104, 0.4127, 0.0803], ["Mn", "8f", 0.2246, 0.4188, 0.4195], ["Zn", "4e", 0, 0.441, 0.25], ["Zn", "8f", 0.2382, 0.1542, 0.2506], ["C", "4c", 0.25, 0.25, 0], ["C", "8f", 0.0828, 0.2481, 0.5002]], "relaxed_in": "r²SCAN", "starting_structure": "a calculated one from the Open Quantum Materials Database"}, "ground_state": {"method": "r²SCAN", "program": "dft", "energy_above_hull_meV_per_atom": 50}, "notes_on_the_results": {"notes": ["By their coarse meshes of k-points, the list's energies can be several meV off.", "Spins are parallel out to 3.97 Å, and opposed in all of the Mn1–Mn2 pairs at 4.33 Å and in none of the Mn1–Mn1 pairs at 4.91 Å. The spins form (001) layers 2.0 to 4.3 Å apart, two up and two down.", "This is the lowest state found from 58 collinear starts. The list's distances and energies, per Mn, are from rougher runs with fewer k-points, on the structure relaxed from parallel spins. With the two compared states relaxed and with the full k-points, this state lies 21 meV per Mn below parallel spins. The list leaves out further states, from +9.1 up."]}}